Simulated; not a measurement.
{"formula": "CaAgCu2F8", "space_group": "I-4", "property": "relaxed structure and formation energy", "method": {"name": "r²SCAN+U (U = 3 eV on Cu)", "program": "dft", "known_error": "On oxides, oxysalts and halides of mono- and divalent Cu in our tests, each left out of the fit of its elements' energies, it missed measured formation enthalpies by 0.02 eV per atom on average. Its competing phases and elements may have used any of our builds. Put on one zero, their energies agreed within 0.13 meV per atom in nine of ten, but about one magnetic run in fifty ended in another state."}, "notes": ["A learned potential took the relaxation's first steps, and DFT finished it. No distortion of lower symmetry was looked for, except any that an order of spins or orbitals brings, so the crystal may be unstable against one.", "The hull is built from a list of measured and predicted phases of these elements, in the same method. Most of those were relaxed by a learned potential and then loosely by DFT, which in a few left the potential's cell as it was.", "The energies of the metals with a U, and of O₂, F₂ and Cl₂, each have a shift that is fitted to measured formation enthalpies.", "A label such as Cu1 counts that element's sites, in the structure's order.", "The formation energy is relative to fcc Ag, fcc Ca, Cu's fitted energy and F₂'s fitted energy.", "Our list of phases has no other structure of this formula, so none was compared.", "r²SCAN+U can choose the wrong magnetic order, or give one to a crystal that really has none.", "Where Cu is beyond divalent, the gap and the moments can be false: r²SCAN with a U gave both to LaCuO₃, whose films are paramagnetic metals (Wang et al., arXiv:2504.07369, 2025)."], "caution": "Some of these results are doubtful; see the notes after them.", "values": {"formation_energy_eV_per_atom": -2.241, "energy_above_hull_meV_per_atom": 109, "band_gap_eV": 0.77, "gap_is_direct": false, "least_direct_gap_eV": 0.91, "density_g_per_cm3": 4.62, "volume_Å3_per_atom": 12.78, "magnetic_order": "ferrimagnetic", "kind_of_order_is_decided_in_this_method": false, "net_moment_μB_per_formula_unit": 1.0, "dimensions_of_bonding": 3, "is_polar": false, "nearest_neighbours_Å": {"Cu–F": 1.88, "Ag–F": 2.19, "Ca–F": 2.21}, "neighbours": {"Ag": "8 F (4 at 2.19 and 4 at 2.53 Å) [distorted AgF₈ triangular dodecahedron]", "Ca": "8 F (4 at 2.21 and 4 at 2.53 Å) [distorted CaF₈ triangular dodecahedron]", "Cu1": "4 F at 1.89 Å [CuF₄, with angles of 94 and 148°]", "Cu2": "4 F at 1.88 Å [CuF₄, with angles of 95 and 145°]", "F1": "1 Cu at 1.89 Å, 1 Ag at 2.19 Å (Cu–F–Ag 137°) and 1 Ca at 2.53 Å", "F2": "1 Cu at 1.88 Å, 1 Ca at 2.21 Å and 1 Ag at 2.53 Å"}, "shortest_distances_of_other_pairs_Å": {"Ag–Ca": 3.77, "Ag–Cu": 3.77, "Ca–Cu": 3.77, "Cu–Cu": 3.77}, "lowest_mixture_of_other_formulas": [{"formula": "CaCuF4", "space_group": "I4/mcm", "share_of_atoms": 0.5, "formation_energy_eV_per_atom": -3.088, "structure_is_from": "the Materials Project"}, {"formula": "AgF2", "space_group": "Pbca", "share_of_atoms": 0.25, "formation_energy_eV_per_atom": -1.342, "structure_is_from": "the Materials Project"}, {"formula": "CuF2", "space_group": "P2_1/c", "share_of_atoms": 0.25, "formation_energy_eV_per_atom": -1.878, "structure_is_from": "the Materials Project"}], "energy_above_that_mixture_meV_per_atom": 109}, "structure": {"cell": {"a": 5.388, "c": 10.565}, "sites": [["Ag", "2a", 0, 0, 0], ["Ca", "2c", 0, 0.5, 0.25], ["Cu", "2b", 0, 0, 0.5], ["Cu", "2d", 0, 0.5, 0.75], ["F", "8g", 0.1612, 0.297, 0.4502], ["F", "8g", 0.163, 0.7894, 0.8032]], "relaxed_in": "r²SCAN+U (U = 3 eV on Cu)", "before_relaxation": {"source": "a calculated one from the Alexandria database", "space_group": "I-4", "cell": {"a": 5.451, "c": 11.026}, "sites": [["Ag", "2a", 0, 0, 0], ["Ca", "2c", 0, 0.5, 0.25], ["Cu", "2b", 0, 0, 0.5], ["Cu", "2d", 0, 0.5, 0.75], ["F", "8g", 0.161, 0.2844, 0.44], ["F", "8g", 0.1721, 0.777, 0.8091]]}}, "notes_on_the_results": {"notes": ["Through its 8 F, Ag shares edges with 4 Ca, and corners with 8 Cu. Through its 8 F, Ca shares edges with 4 Ag, and corners with 8 Cu. Through its 4 F, each Cu shares corners with 4 Ag and 4 Ca.", "Without a learned potential's first steps, DFT ends in a similar structure, which isn't clearly lower.", "The magnetic order is undecided, since the lowest states are too close to rank with confidence.", "Occupations of the d shells' natural orbitals, out of 1 for each spin, with U = 3 eV on Cu: Cu1, majority 0.99 × 4, 0.98 and minority 1.00 × 2, 0.99 × 2, 0.23; Cu2, majority 1.00 × 2, 0.99 × 3 and minority 1.00 × 2, 0.99 × 2, 0.22.", "The electrons with a U may settle in several states, and this is the lowest that a search found in this cell.", "The band gap is indirect, from the zone-boundary point k = (0.5, 0, 0.5) to the zone-boundary point k = (0.5, 0.5, 0). Both edges of the gap belong to the minority spin. The least direct gap within one spin lies at the zone-boundary point k = (0.5, 0.5, 0). Here k is in the reciprocal axes of the conventional cell.", "The crystal has moments on Ag, which has no U, and in our tests on such compounds the gap in r²SCAN+U was typically a third of HSE06's."]}, "run_times": {"relaxation_and_ground_state": ["The learned potential PET-MAD, first guess at the structure, which DFT may not use (12 atoms): 23 s on 4 vCPUs (Intel Xeon).", "r²SCAN+U single point (12 atoms, 4×4×4 k-mesh, spin-polarised): 36 s on 4 vCPUs (AMD EPYC).", "r²SCAN+U search for the lowest filling of the orbitals, 4 runs (12 atoms, 16 k-points, spin-polarised, light settings): 9 to 25 s each on 4 vCPUs (AMD EPYC), summing to 57 s.", "r²SCAN+U single point, 24 runs (12 atoms): from 8 s (32 k-points, spin-polarised, light settings) to 35 s (256 k-points, spin-polarised) on 4 vCPUs (AMD EPYC), summing to 7.9 min.", "r²SCAN+U single point, 19 runs (24 atoms, spin-polarised): from 14 s (64 k-points, light settings) to 38 s (128 k-points) on 16 vCPUs (AMD EPYC), summing to 7.1 min.", "r²SCAN+U relaxation, 4 runs (12 atoms, spin-polarised): from 11 s (128 k-points, 2 steps) to 40 s (245 k-points, 11 steps) on 16 vCPUs (AMD EPYC), summing to 83 s.", "r²SCAN+U single point with band energies, 2 runs (12 atoms, 256 k-points, spin-polarised): 16 s (bands at 37 k-points) and 28 s (bands at 126 k-points) on 16 vCPUs (AMD EPYC).", "Together these used 3.1 vCPU-hours."]}}